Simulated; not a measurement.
{"formula": "Ag2CdGeTeSe3", "space_group": "Cm", "property": "Seebeck coefficient against doping and temperature", "of": {"carriers": "holes"}, "method": {"name": "Boltzmann equation at a constant relaxation time, on r²SCAN's bands with spin–orbit coupling and without rVV10", "program": "The DFT code and BoltzTraP2 26.3.1", "known_error": "In our tests on 18 doped crystals with gaps under 1 eV in r²SCAN, it missed 76 measured coefficients by 24 μV/K in the median, and nine in ten by under 100."}, "notes": ["BoltzTraP2 interpolated the bands from 299 k-points that symmetry leaves distinct, and misses further points near the edges by about 1 meV.", "The undoped values hang on the gap, and the coefficient above all on the assumption that electrons and holes have the same relaxation time. At 300 K they hold only for a perfect crystal, since a real one's defects can outnumber so few carriers.", "Each mass is that of one parabolic band with as many holes and the same conductivity or Seebeck coefficient. Those are of the holes alone, and count the undoped crystal's own among them.", "While one sign of carrier conducts, the coefficient depends on how the relaxation time changes with energy, and not on its length. The second set of values has scattering in proportion to the density of states, which in doped crystals missed measurements by more, nearly always falling short, and sometimes had the wrong sign.", "Doping only moves the Fermi level in the static crystal's bands, which is crude at 10²¹ per cm³. Phonon drag and polarons are left out, and whether the crystal can be so doped or so heated isn't calculated.", "The remaining notes are on the crystal's structure and ground state.", "r²SCAN+rVV10 puts Cu's and Ag's filled d levels too high, so such a compound's gap is typically 0.6 to 1.1 eV too narrow, and can close."], "caution": "Some of these results are doubtful; see the notes after them.", "structure": {"cell": {"a": 8.529, "b": 8.358, "c": 7.38, "beta": 124.12}, "sites": [["Ag", "4b", 0, 0.2287, 0], ["Cd", "2a", 0.4705, 0, 0.4801], ["Ge", "2a", 0.9653, 0, 0.4816], ["Te", "2a", 0.3313, 0, 0.7476], ["Se", "2a", 0.8499, 0, 0.7087], ["Se", "4b", 0.3644, 0.2721, 0.2451]], "relaxed_in": "r²SCAN+rVV10", "starting_structure": "a calculated one from the Open Quantum Materials Database"}, "values": {"net_doping_per_cm3": [1e+18, 1e+19, 1e+20, 1e+21], "seebeck_coefficient_microvolt_per_K": {"300 K": [403, 272, 138, 57], "600 K": [-70, 259, 240, 100], "900 K": [-74, 18, 270, 132]}, "seebeck_coefficient_with_scattering_by_density_of_states_microvolt_per_K": {"300 K": [-144, 135, 35, 33], "600 K": [-149, -212, 19, 48], "900 K": [-92, -120, -161, 41]}, "seebeck_coefficient_by_axis_microvolt_per_K": {"best conducting": {"300 K": [426, 269, 138, 57], "600 K": [35, 328, 241, 97], "900 K": [14, 136, 282, 124]}, "second": {"300 K": [394, 291, 141, 46], "600 K": [-128, 197, 231, 91], "900 K": [-124, -61, 244, 129]}, "third": {"300 K": [123, 254, 133, 92], "600 K": [-199, -86, 268, 171], "900 K": [-163, -158, 213, 220]}}, "conductivity_over_relaxation_time_1e18_per_ohm_m_s": {"300 K": [0.069, 0.61, 4.7, 30], "600 K": [0.5, 0.54, 3.8, 28], "900 K": [1.6, 1.4, 3.3, 26]}, "conductivity_over_relaxation_time_by_axis_1e18_per_ohm_m_s": {"best conducting": {"300 K": [0.16, 1.4, 11, 71], "600 K": [0.7, 1.1, 8.7, 65], "900 K": [2.1, 2.1, 7.5, 58]}, "second": {"300 K": [0.037, 0.33, 2.9, 16], "600 K": [0.4, 0.34, 2.2, 15], "900 K": [1.4, 1.1, 1.9, 13]}, "third": {"300 K": [0.011, 0.068, 0.47, 3.8], "600 K": [0.39, 0.16, 0.45, 4.6], "900 K": [1.3, 0.91, 0.66, 5.6]}}, "undoped_seebeck_coefficient_microvolt_per_K": {"300 K": -189, "600 K": -106, "900 K": -82}, "undoped_seebeck_coefficient_with_scattering_by_density_of_states_microvolt_per_K": {"300 K": -280, "600 K": -133, "900 K": -89}, "undoped_seebeck_coefficient_by_axis_microvolt_per_K": {"best conducting": {"300 K": -81, "600 K": -23, "900 K": 1}, "second": {"300 K": -305, "600 K": -181, "900 K": -129}, "third": {"300 K": -256, "600 K": -161, "900 K": -161}}, "undoped_conductivity_over_relaxation_time_1e18_per_ohm_m_s": {"300 K": 0.042, "600 K": 0.57, "900 K": 1.6}, "undoped_conductivity_over_relaxation_time_by_axis_1e18_per_ohm_m_s": {"best conducting": {"300 K": 0.058, "600 K": 0.75, "900 K": 2.1}, "second": {"300 K": 0.036, "600 K": 0.48, "900 K": 1.4}, "third": {"300 K": 0.032, "600 K": 0.47, "900 K": 1.4}}, "undoped_carriers_of_each_sign_per_cm3": {"300 K": 9.7e+16, "600 K": 1.8e+18, "900 K": 7.3e+18}, "fermi_level_below_the_valence_band_top_eV": {"300 K": [-0.06, 0.0, 0.08, 0.23], "600 K": [-0.17, -0.09, 0.03, 0.21], "900 K": [-0.24, -0.2, -0.04, 0.19]}, "conductivity_mass_in_electron_masses": {"300 K": [0.44, 0.46, 0.6, 0.94], "600 K": [0.68, 0.68, 0.75, 1.0], "900 K": [0.86, 0.86, 0.89, 1.1]}, "seebeck_mass_in_electron_masses": {"300 K": [0.76, 0.82, 1.2, 1.9], "600 K": [1.3, 1.3, 1.5, 1.8], "900 K": [1.6, 1.6, 1.6, 1.7]}, "highest_power_factor_over_relaxation_time_1e10_W_per_m_K2_s": {"300 K": 13, "600 K": 31, "900 K": 46}, "doping_at_that_power_factor_per_cm3": {"300 K": 5e+20, "600 K": 5e+20, "900 K": 7e+20}, "seebeck_coefficient_at_that_power_factor_microvolt_per_K": {"300 K": 88, "600 K": 139, "900 K": 158}, "with_a_coefficient_of_at_least_100_microvolt_per_K": {"highest_power_factor_over_relaxation_time_1e10_W_per_m_K2_s": {"300 K": 12}, "doping_at_that_power_factor_per_cm3": {"300 K": 3e+20}, "seebeck_coefficient_at_that_power_factor_microvolt_per_K": {"300 K": 101}}, "gap_of_these_bands_eV": 0.16}, "ground_state": {"method": "r²SCAN+rVV10", "program": "dft", "energy_above_hull_meV_per_atom": 40, "magnetic_order": "none"}, "notes_on_the_results": {"notes": ["The undoped crystal's own electrons and holes change the coefficient by 10 μV/K or more up to 10¹⁸ per cm³ at 300 K, up to 10¹⁹ at 600 K and up to 10²⁰ at 900 K, and the second set's often at heavier doping and lower temperature too. Those values, of which some even have their sign reversed, hang on the gap, and on giving electrons and holes the same relaxation time. r²SCAN usually makes a gap too narrow. HSE06 gives these bands a gap of 0.65 eV.", "The bands have a gap of 0.16 eV, against a gap of 0.20 eV without spin–orbit coupling.", "Within 0.3 eV of their top, the valence bands have maxima at Γ (one valley) and at Γ (one valley, 0.23 eV lower).", "The values without an axis are for grains of all orientations side by side. In so low a symmetry the axes are the conductivity's principal ones, which are found anew at each doping and temperature. It can conduct under 5% as well along the third as it does at best, so the coefficient there is of little use, and a few carriers of the other sign can set it.", "The highest power factor is sought among the dopings of 10¹⁷ to 10²¹ per cm³ that give the coefficient the carriers' own sign, and leave the Fermi level within 0.5 eV of the gap. At 300 K its coefficient is under 100 μV/K in size, so the carriers' own conduction of heat would leave a poor thermoelectric."]}, "run_times": {"this_property": ["r²SCAN single point, 2 runs (8 atoms): 15 s (45 k-points) and 33 s (180 k-points) on 4 vCPUs (Intel Xeon).", "r²SCAN single point with band energies (8 atoms, 96 k-points, bands at 194 k-points): 19 s on 16 vCPUs (AMD EPYC).", "r²SCAN single point with band energies, 2 runs (8 atoms, 96 k-points, bands at 5 k-points): 17 to 19 s each on 4 vCPUs (Intel Xeon).", "r²SCAN+SOC single point with band energies, 4 runs (8 atoms, 100 k-points): from 29 s (bands at 29 k-points) to 68 s (bands at 156 k-points) on 16 vCPUs (AMD EPYC), summing to 3.1 min.", "BoltzTraP2, band interpolation and Boltzmann transport (8 atoms, 8 bands, 299 irreducible k-points): 16 s on 4 vCPUs (AMD EPYC).", "BoltzTraP2, band interpolation and search for valleys (8 atoms, 8 bands, 299 irreducible k-points): 13 s on 4 vCPUs (AMD EPYC).", "Together these used 62 vCPU-minutes."]}}